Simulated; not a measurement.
{"property": "binding energies and charge levels of a defect pair", "host": "wurtzite GaN", "formula": "GaN", "space_group": "P6_3mc", "defect": "Cd on a site of Ga next to Zn on a site of Ga", "symbol": "Cd_Ga–Zn_Ga", "method": "The defects' values and the gaps are calculated by DFT, and not measured. The main ones are the hybrid HSE06's, with r²SCAN's beside them where those were obtained. The program is the DFT code, a plane-wave PAW code, at 420 eV, with one mean-value k-point in each supercell. In every functional the cell is held at r²SCAN's lattice, and the host's sites and the distances between them are r²SCAN's. At each charge r²SCAN relaxed many starts in the small cell (sites, bonds made or broken, spins and random moves), and the best of those in the main cell. HSE06 then relaxed the best few at the charges that might be stable, with further starts where a carrier might settle on one atom. Charged cells have Kumagai and Oba's correction (Phys. Rev. B 89, 195205), by our own code, with the static permittivity. Band edges are the perfect crystal's in the same functional, a hybrid's from a coarse mesh plus r²SCAN's change to a fine one, and they aren't shifted to the measured gap. As a check of the size, r²SCAN's lowest structures were relaxed again in the large cell. There is no spin–orbit coupling, dispersion term or vibrational energy. Each run's spin is collinear and fixed. Open shells with no net spin were tried only on dangling bonds in a covalent crystal, or where some moments had turned over by themselves. Holes on separate anions were mostly tried only with parallel spins, so their net spin is undecided.", "known_error": "Against 60 measured levels of pairs, most of them in Si and none a deep one in an oxide, this method's HSE06 missed by 0.09 eV on average and by at most 0.42, so close levels or spins may be in the wrong order, and 14 of the 60 came out metastable or at or beyond a band's edge. Against 18 measured binding energies HSE06 missed by 0.21 eV on average and by at most 0.74, nearly always binding too strongly. Other functionals' values weren't checked against measurements. Levels in wide-gap oxides and nitrides are probably less sure, since they move with the share of exact exchange. The large cell moved about 95% of r²SCAN's levels and bindings by 0.09 eV or less, though it tends to move a layered host's further. Searching 61 defects again, with three times the random moves, found a lower state in HSE06 for 5 of them, by 0.2 to 0.5 eV, and at 7 of 183 stable charges.", "definitions": "The two parts are nearest neighbours of their kinds of site, and an interstitial lies beside its partner or on an atom beside it. A binding energy is the separate parts' energy less the pair's, so it's positive where they attract. At a fixed charge the parts share it in the cheapest way that their counted states allow, which may leave a hole (h⁺) or an electron (e⁻) to the crystal. At a given Fermi level each has its own stable charge, and electrons come and go at that level. A neutral defect is the lowest of its neutral state and its charged ones with their carriers given to the crystal, at the band's edge or self-trapped. Each charge has the lowest sites, shape and spin that were found for it, so a level may join states on unlike sites. Levels are thermodynamic. Stable charges, structures and unlabelled values are HSE06's. A level at or just beyond an edge is of a localised state, and may lie inside the real gap, above all where HSE06's is too narrow. Another functional's values are for the same charges, from its own valence band, and may lie outside its own gap. They're left out where no such state was obtained in it, or its lowest isn't counted. A state isn't counted if a carrier has over 30% of its weight spread on the far half of the atoms, so shallow, hydrogen-like levels are missing, and such a donor or acceptor shows as charged across the gap. Nor is one in which the host breaks down at an extreme charge, by joining its anions with more holes than the parts bring or by further atoms leaving their sites, though most that have a milder charge's shape do count, as do most pairs with v_O at +2. Such states weren't searched in full. A state's energy is its cell's less the perfect cell's, with its electrons exchanged at the valence band's top and no reservoir for its atoms. Its nearest atoms are in Å from its middle. An atom's moment is the spin in its share of the cell, which can be a neighbour's dangling bond's. A small v is a vacancy.", "notes_with_values_in_HSE06_unless_they_name_another_method": [], "band_gap_eV": {"HSE06": 3.2, "r2SCAN": 2.35}, "binding_energies": {"at_fixed_charge": [{"reaction": "Cd_Ga(0) + Zn_Ga(0) → Cd_Ga–Zn_Ga(0)", "binding_eV": {"HSE06": 0.3, "r2SCAN": 0.21, "r2SCAN_in_the_large_cell": 0.23}}, {"reaction": "Cd_Ga(0) + Zn_Ga(-1) → Cd_Ga–Zn_Ga(-1)", "binding_eV": {"HSE06": 0.27, "r2SCAN": 0.2, "r2SCAN_in_the_large_cell": 0.21}}, {"reaction": "Cd_Ga(-1) + Zn_Ga(-1) → Cd_Ga–Zn_Ga(-2)", "binding_eV": {"HSE06": -0.5, "r2SCAN": -0.49, "r2SCAN_in_the_large_cell": -0.48}}], "by_fermi_level_in_HSE06": [{"fermi_level": "the valence band's top", "reaction": "Cd_Ga(0) + Zn_Ga(0) → Cd_Ga–Zn_Ga(0)", "binding_eV": {"HSE06": 0.3}}, {"fermi_level": "mid-gap", "reaction": "Cd_Ga(-1) + Zn_Ga(-1) → Cd_Ga–Zn_Ga(-2)", "binding_eV": {"HSE06": -0.5}}, {"fermi_level": "the conduction band's bottom", "reaction": "Cd_Ga(-1) + Zn_Ga(-1) → Cd_Ga–Zn_Ga(-2)", "binding_eV": {"HSE06": -0.5}}], "between_neutral_defects_in_HSE06": {"binding_eV": {"HSE06": 0.3}, "with_their_carriers_in_the_crystal": []}, "further_apart_in_r2SCAN": {"charge": -2, "about": "Some pairings beyond nearest neighbours, on the nearest pair's kinds of site, each relaxed once at its spin, with no search. A negative energy means that it's bound more strongly.", "pairings": [{"sites_apart_Å": 4.5, "energy_above_the_nearest_pair_eV": {"r2SCAN": -0.21}}, {"sites_apart_Å": 4.5, "energy_above_the_nearest_pair_eV": {"r2SCAN": -0.2}}]}}, "stable_charges_in_HSE06": [0, -1, -2], "charge_transition_levels": [{"transition": "(0/-1)", "above_valence_band_eV": {"HSE06": 0.36, "r2SCAN": 0.21, "r2SCAN_in_the_large_cell": 0.22}, "below_conduction_band_in_HSE06_eV": 2.84}, {"transition": "(-1/-2)", "above_valence_band_eV": {"HSE06": 1.25, "r2SCAN": 0.93, "r2SCAN_in_the_large_cell": 0.92}, "below_conduction_band_in_HSE06_eV": 1.95}], "parts_alone": {"Cd_Ga": {"stable_charges_in_HSE06": [0, -1], "charge_transition_levels": [{"transition": "(0/-1)", "above_valence_band_eV": {"HSE06": 0.47, "r2SCAN": 0.24, "r2SCAN_in_the_large_cell": 0.23}, "below_conduction_band_in_HSE06_eV": 2.73}]}, "Zn_Ga": {"stable_charges_in_HSE06": [0, -1], "charge_transition_levels": [{"transition": "(0/-1)", "above_valence_band_eV": {"HSE06": 0.34, "r2SCAN": 0.2, "r2SCAN_in_the_large_cell": 0.19}, "below_conduction_band_in_HSE06_eV": 2.86}]}}, "states": [{"method": "HSE06", "charge": 2, "stable_for_fermi_levels_eV": null, "net_spin_μB": 0, "structure": "One Zn lies on a 4-fold site of Ga, with 4 N at 1.97 to 2.02 Å. One Cd lies on a 4-fold site of Ga, with 4 N at 2.15 to 2.16 Å. Those two atoms are 3.20 Å apart.", "energy_eV": {"HSE06": -4001.966}, "of_which_Kumagai_Oba_correction_eV": 0.529}, {"method": "HSE06", "charge": 1, "stable_for_fermi_levels_eV": null, "net_spin_μB": 3, "structure": "One Cd lies on a 4-fold site of Ga, with 4 N at 2.13 to 2.20 Å. One Zn lies on a 4-fold site of Ga, with 4 N at 1.99 to 2.01 Å. Those two atoms are 3.19 Å apart. Its largest moments, in μB, are 0.54 on N, 0.53 on N, 0.42 on N, 0.37 on N, 0.20 on N and 0.11 on Cd.", "energy_eV": {"HSE06": -4002.663}, "of_which_Kumagai_Oba_correction_eV": 0.198}, {"method": "HSE06", "charge": 0, "stable_for_fermi_levels_eV": [0.0, 0.36], "net_spin_μB": 2, "structure": "One Cd lies on a 4-fold site of Ga, with 4 N at 2.11 to 2.24 Å. One Zn lies on a 4-fold site of Ga, with 4 N at 1.99 to 2.01 Å. Those two atoms are 3.21 Å apart. Its largest moments, in μB, are 0.57 on N, 0.54 on N, 0.20 on N and 0.14 on N.", "energy_eV": {"HSE06": -4002.753}, "of_which_Kumagai_Oba_correction_eV": 0, "nearest_atoms": ["Cd 1.60 0.00 -0.04", "Zn -1.60 0.00 0.04", "N -1.55 1.87 -0.66", "N -1.56 -0.05 2.04", "N -0.12 -1.13 -0.72", "N -3.19 -1.01 -0.67", "N 1.61 2.01 -0.69", "N 3.35 -1.07 -0.67", "N 1.63 -0.06 2.20"]}, {"method": "HSE06", "charge": -1, "stable_for_fermi_levels_eV": [0.36, 1.25], "net_spin_μB": 1, "structure": "One Cd lies on a 4-fold site of Ga, with 4 N at 2.15 to 2.22 Å. One Zn lies on a 4-fold site of Ga, with 4 N at 2.00 to 2.02 Å. Those two atoms are 3.21 Å apart. Its largest moments, in μB, are 0.60 on N and 0.11 on N.", "energy_eV": {"HSE06": -4002.392}, "of_which_Kumagai_Oba_correction_eV": 0.101, "nearest_atoms": ["Cd 1.61 -0.01 0.00", "Zn -1.61 0.01 0.00", "N -1.57 1.88 -0.70", "N -1.57 -0.05 2.01", "N -0.14 -1.12 -0.79", "N -3.21 -1.01 -0.70", "N 1.60 2.01 -0.75", "N 1.60 -0.05 2.15", "N 3.34 -1.07 -0.74"]}, {"method": "HSE06", "charge": -2, "stable_for_fermi_levels_eV": [1.25, 3.2], "net_spin_μB": 0, "structure": "One Cd lies on a 4-fold site of Ga, with 4 N at 2.15 to 2.19 Å. One Zn lies on a 4-fold site of Ga, with 4 N at 1.97 to 2.04 Å. Those two atoms are 3.17 Å apart.", "energy_eV": {"HSE06": -4001.146}, "of_which_Kumagai_Oba_correction_eV": 0.537, "nearest_atoms": ["Cd -0.79 0.46 -1.29", "Zn 0.79 -0.46 1.29", "N -0.87 0.50 0.85", "N 2.44 0.50 0.60", "N 0.78 -2.37 0.59", "N 0.79 -0.46 3.33", "N 0.98 -0.56 -2.05", "N -0.81 2.52 -2.04", "N -2.59 -0.55 -2.05"]}], "search": {"charges_tried": [-4, -3, -2, -1, 0, 1, 2, 3, 4, 5, 6], "r2SCAN_relaxations_in_the_small_cell": 446, "r2SCAN_relaxations_in_the_main_cell": 31, "HSE06_relaxations": 23}, "host_crystal": {"lattice": "relaxed in r²SCAN", "primitive_cell_Å": ["3.1830 0.0000 0.0000", "-1.5915 2.7566 0.0000", "0.0000 0.0000 5.1833"], "atoms_Å": ["Ga 0.0000 1.8377 0.0001", "Ga 1.5915 0.9189 2.5917", "N 0.0000 1.8377 1.9530", "N 1.5915 0.9189 4.5447"], "static_permittivity_in_r2SCAN_xx_yy_zz": [9.6, 9.6, 10.6], "supercells": {"small": {"atoms": 72, "nearest_image_Å": 9.9}, "main": {"atoms": 156, "nearest_image_Å": 12.6, "matrix": [[3, -1, 1], [-2, -3, 2], [1, -2, -2]], "k_point": [0.23, 0.27, 0.25]}, "large": {"atoms": 312, "nearest_image_Å": 16.4}}}, "run_times": ["search of many r²SCAN relaxations, four at a time, in the small cell, 15 runs (72 atoms): 331 to 1,508 s each on 16 vCPUs (AMD EPYC).", "r²SCAN relaxation, in the main cell, 36 runs: 49 to 228 s each on 8 vCPUs (AMD EPYC, Intel Xeon).", "HSE06 band edges, in the primitive cell (4 atoms): 11 s on 32 vCPUs (AMD EPYC).", "r²SCAN band edges, in the primitive cell, 2 runs (4 atoms): 6 to 9 s each on 32 vCPUs (AMD EPYC).", "HSE06 relaxation, in the main cell, 24 runs: 6 to 26 s each on one H100.", "r²SCAN relaxation, in the large cell: 58 s on 32 vCPUs (AMD EPYC).", "r²SCAN relaxation, in the large cell, 4 runs: 6 to 12 s each on one H100."]}